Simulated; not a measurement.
{"formula": "RbSbTeO6", "space_group": "P312", "property": "effective masses", "method": {"name": "r²SCAN without spin–orbit coupling or phonons, as the bare bands' conductivity masses, averaged over each edge's carriers at 300 K", "program": "The DFT code and BoltzTraP2 26.3.1", "known_error": "We have no test on bands as narrow as its holes', whose masses depend strongly on the functional, and whose real carriers often hop as small polarons, while in our tests the electrons' masses of 12 semiconductors were 8% off HSE06's."}, "notes": ["A carrier's mass is the harmonic mean over directions.", "The distance to the next band is the least at one k-point, among the states within 0.1 eV of the edge.", "Coordinates of k are in the reciprocal axes of the conventional cell.", "The remaining notes are on the crystal's structure and ground state.", "The gap in r²SCAN is typically 20 to 30% too narrow, by our tests."], "structure": {"cell": {"a": 5.255, "c": 6.38}, "sites": [["Rb", "1a", 0, 0, 0], ["Sb", "1d", "1/3", "2/3", 0.5], ["Te", "1f", "2/3", "1/3", 0.5], ["O", "6l", 0.3887, 0.0083, 0.6728]], "relaxed_in": "r²SCAN", "starting_structure": "a calculated one from the Alexandria database"}, "values": {"electron_mass_mₑ": 0.54, "electron_masses_by_direction_mₑ": {"in the ab plane": 0.44, "along c": 0.97}, "electron_density_of_states_mass_mₑ": 0.55, "effective_density_of_conduction_states_at_300_K_per_cm3": 1e+19, "conduction_bottom_at": "Γ", "distance_to_the_next_conduction_band_eV": 2.69, "hole_mass_mₑ": 9.0, "hole_masses_by_direction_mₑ": {"in the ab plane": 6.7, "along c": 29}, "hole_density_of_states_mass_mₑ": 14, "effective_density_of_valence_states_at_300_K_per_cm3": 1.3e+21, "valence_top_at": "near k = (0.34, 0.31, 0.39)", "distance_to_the_next_valence_band_eV": 0.01}, "ground_state": {"method": "r²SCAN", "program": "dft", "energy_above_hull_meV_per_atom": 24, "magnetic_order": "none"}, "notes_on_the_results": {"notes": ["The remaining notes are on the crystal's structure and ground state.", "The crystal lies 24 meV per atom above another structure of this formula, one from our own calculations in space group Imma."]}, "run_times": {"this_property": ["r²SCAN single point with band energies, 3 runs (9 atoms, 81 k-points): from 12 s (bands at 1 k-point) to 15 s (bands at 55 k-points) on 4 vCPUs (Intel Xeon), summing to 41 s.", "r²SCAN single point with band energies, 3 runs (9 atoms, 81 k-points): from 6 s (bands at 173 k-points) to 15 s (bands at 320 k-points) on 16 vCPUs, summing to 32 s.", "BoltzTraP2, band interpolation and Boltzmann transport (9 atoms, 6 bands, 231 irreducible k-points): 6 s on 4 vCPUs (AMD EPYC).", "Together these used 12 vCPU-minutes."]}}